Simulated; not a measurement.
{"formula": "K2CuMnBr6", "space_group": "I4/m", "property": "electric field gradients and quadrupole couplings", "method": {"name": "r²SCAN+U+rVV10 (U = 1.7 eV on Mn)", "program": "dft", "known_error": "In our tests on 74 crystals, none a known magnet or with a U, 83 quadrupole couplings lay typically 10% from the measured ones, but small ones can be far off, and in four salts with nearly degenerate d orbitals Fe's Mössbauer splittings were mostly 1.6 to 3 times too large."}, "notes": ["The gradients are for atoms at rest. Vzz is the tensor's principal value of largest size. A coupling is the size of eQVzz/h, for the isotope's tabulated quadrupole moment Q (Stone, IAEA, INDC(NDS)-0833, 2021). A site's number counts its element's sites in the structure's order.", "The gradients are those of the magnetic state, whose order, uneven filling of the orbitals or slight distortion can give a site a gradient or an asymmetry that the structure's symmetry forbids. Where it makes a site's atoms differ, the largest is given. An NQR line leaves out the hyperfine field of that order, which would split it.", "The remaining notes are on the crystal's structure and ground state.", "r²SCAN binds monovalent Cu in halides too weakly against divalent Cu and the metal, by 0.3 to 0.5 eV for each Cu atom in our tests against measurement. So it makes the real CuCl, CuBr and CuI unstable, and halides with less Cu too stable.", "r²SCAN+U+rVV10 can choose the wrong magnetic order, or give one to a crystal that really has none."], "caution": "The crystal's structure or ground state is in some doubt; see the notes after the results.", "structure": {"cell": {"a": 7.042, "c": 11.212}, "sites": [["K", "4d", 0, 0.5, 0.25], ["Cu", "2a", 0, 0, 0], ["Mn", "2b", 0, 0, 0.5], ["Br", "4e", 0, 0, 0.2686], ["Br", "8h", 0.1774, 0.2983, 0]], "relaxed_in": "r²SCAN+U+rVV10 (U = 1.7 eV on Mn)", "starting_structure": "a calculated one from the Open Quantum Materials Database"}, "values": {"sites": {"K": {"Vzz_1e21_V_per_m2": -0.56, "asymmetry": 0.0, "isotope": "39K", "quadrupole_coupling_size_MHz": 0.823, "highest_NQR_line_MHz": 0.412}, "Cu": {"Vzz_1e21_V_per_m2": -9.04, "asymmetry": 0.0, "Vzz_axis": "along c", "isotope": "63Cu", "quadrupole_coupling_size_MHz": 48.1, "highest_NQR_line_MHz": 24.0}, "Mn": {"Vzz_1e21_V_per_m2": -3.35, "asymmetry": 0.0, "isotope": "55Mn", "quadrupole_coupling_size_MHz": 26.8, "highest_NQR_line_MHz": 8.03}, "Br1": {"Vzz_1e21_V_per_m2": 18.5, "asymmetry": 0.0, "isotope": "79Br", "quadrupole_coupling_size_MHz": 138, "highest_NQR_line_MHz": 69.1}, "Br2": {"Vzz_1e21_V_per_m2": 33.0, "asymmetry": 0.05, "isotope": "79Br", "quadrupole_coupling_size_MHz": 246, "highest_NQR_line_MHz": 123}}}, "ground_state": {"method": "r²SCAN+U+rVV10", "program": "dft", "energy_above_hull_meV_per_atom": 26, "magnetic_order": "ferrimagnetic"}, "notes_on_the_results": {"notes": ["By Löwdin's projections, Cu's d orbitals hold 9.56 electrons, and dxy + dx²−y² − (dxz + dyz)/2 − dz² is −0.38, with z along the axis of Vzz. These counts move charge from anions to cations, so they compare only between sites with like neighbours, and to about 0.03 electron. A positive imbalance makes Vzz more positive, but uneven p orbitals, which aren't counted, often outweigh it.", "The remaining notes are on the crystal's structure and ground state.", "The crystal's relaxation began in space group C2/m with 10 atoms in the primitive cell, and ended within 0.03 Å of the higher symmetry of space group I4/m.", "The gap depends on the magnetic order: on the k-points of the final runs in r²SCAN+U+rVV10, an order with opposed spins at +5.4 meV per Mn has a gap about 0.3 eV wider than the given order's.", "The electrons with a U may settle in several states, and this is the lowest that a search found in this cell.", "The crystal has moments on Cu, which has no U, and in our tests on such compounds so narrow a gap in r²SCAN+U+rVV10 was typically a seventh of HSE06's."]}, "run_times": {"this_property": ["r²SCAN+U+rVV10 single point with electric field gradients (20 atoms, 64 k-points, spin-polarised): 78 s on 16 vCPUs (AMD EPYC).", "r²SCAN+U+rVV10 single point (20 atoms, 64 k-points, spin-polarised): 1.9 min on 16 vCPUs (Intel Xeon).", "Together these used 51 vCPU-minutes."]}}